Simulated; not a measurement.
{"formula": "CoPSe", "space_group": "Pbca", "property": "point defect", "of": {"defect": "N on Se's site"}, "method": {"name": "r²SCAN supercell at one k-point, searched from several starting structures in PBEsol, corrected for its size, and set against HSE06's band edges", "program": "VASP 6.6.1, with our DFT code for the band edges and the permittivity, and pydefect 0.10.1 for the correction", "known_error": "Twenty-four acceptors' levels were 0.26 eV from measured ones on average, and mostly too deep; formation energies were 0.5 eV off for Schottky and Frenkel pairs, nearly all in halides, and a like calculation of neutral oxygen vacancies was 0.8 eV off."}, "notes": ["Charges from +1 to −1 were calculated, in a supercell of 96 atoms whose images lie 11.3 Å apart. There, at one mean-value k-point, away from Γ, VASP relaxed nine defect structures with PBEsol, and then, with r²SCAN, the best at each charge that the defect held. A relaxation stops, often at its first step in the second functional, once it is predicted to gain under 4 meV more in the first or 8 meV in the second, and that gain is counted. One that runs out of steps may have up to 50 meV left. The size correction (after Kumagai and Oba) uses a static permittivity of 22 to 23 by axis.", "N₂ is taken as no richer than at 1000 K and 1 bar, and all else is at 0 K.", "Only the nearest neighbours are listed, so longer bonds may be left out. HSE06 may make the gap of a non-magnetic compound of Co far too wide, as it does pyrite's by over 1 eV, so levels may lie nearer one edge or both than is given. The edges' error also passes into the formation energies of charged states, and of those with a shallow or localised carrier."], "caution": "Some of these results are doubtful; see the notes after them.", "values": {"host_band_gap_eV": 1.47, "stable_charges": [0, -1], "further_charges_may_be_stable": true, "transition_levels": [{"charges": "0/-1", "above_valence_band_eV": 0.57, "below_conduction_band_eV": 0.89}], "formation_energy_with_fermi_level_at_valence_band_top_eV": {"0": 3.3, "-1": 3.88}, "formation_energy_with_fermi_level_in_mid_gap_eV": 3.14, "growth_for_these_energies": {"favours_the_defect": "most", "chemical_potentials_from_elements_at_0_K_eV": {"N": -1.03, "Se": -0.42}, "in_equilibrium_with": ["N₂ gas at 1000 K and 1 bar", "solid CoP from the Materials Project"]}, "unpaired_electrons": {"0": 1, "-1": 0}, "capture_of_a_carrier": {"charge_before": 0, "captures": "electron", "zero_phonon_line_eV": 0.89, "relaxation_energy_eV": 0.23, "mean_phonon_energy_meV": 34, "huang_rhys_factor": 6.8, "classical_barrier_to_nonradiative_capture_eV": 0.48, "emission_peak_if_radiative_eV": 0.66, "emission_width_at_300_K_eV": 0.27}}, "structure": {"cell": {"a": 5.577, "b": 5.659, "c": 11.191}, "sites": [["Co", "8c", 0.0135, 0.1787, 0.1198], ["P", "8c", 0.1264, 0.6807, 0.5648], ["Se", "8c", 0.1184, 0.0703, 0.3237]], "relaxed_in": "r²SCAN", "starting_structure": "a calculated one from the Materials Project"}, "ground_state": {"method": "r²SCAN", "program": "our DFT code", "energy_above_hull_meV_per_atom": 0, "magnetic_order": "none"}, "notes_on_the_results": {"notes": ["Aligned by the mean electrostatic potential, HSE06's valence-band top lies 0.32 eV below r²SCAN's, and its conduction-band bottom 0.32 eV above r²SCAN's, whose gap is 0.82 eV with the supercell's settings. Unless it is said below, a deep level stays put while those edges move, so its depth changes by that edge's shift.", "It isn't clear whether one of its orbitals shifts with a band edge from r²SCAN to HSE06, which leaves its donor level (between 1.15 and 1.47 eV below the conduction-band bottom) unsettled.", "At a charge of −1, it has 1 P at 1.70 Å and 3 Co at 2.24 to 2.47 Å, where Se had 1 P at 2.33 Å and 3 Co at 2.37 to 2.43 Å. At a charge of 0, with one unpaired electron and 71% of the atoms' spin on two Co, it has 1 P at 1.67 Å and 3 Co at 2.22 to 2.48 Å, where Se had 1 P at 2.33 Å and 3 Co at 2.37 to 2.43 Å.", "At a charge of 0 the defect can capture an electron from the conduction-band bottom, which frees 0.89 eV. The atoms then move, by 1.6 amu^½ Å in mass-weighted distance, and give 0.23 eV to phonons, so the emission peaks at 0.66 eV. By the forces that set off that motion, the phonons' mean energy is 34 meV, and so the Huang–Rhys factor is 6.8. That makes the band 0.21 eV wide at half its height in the cold, and 0.27 eV at 300 K. The two states' parabolas cross 0.48 eV up, which is the classical barrier to capture without light. Any error in HSE06's gap passes into these energies. Stiff modes rule the phonons' mean energy, so the Huang–Rhys factor is a lower bound. In our tests in GaN, this method's emission peaks were 0.15 to 0.9 eV too low.", "These numbers aren't settled, and are only for information. With the Fermi level at the valence-band top, the formation energy came out at 3.62 eV at a charge of +1.", "The remaining notes are on the crystal's structure and ground state.", "At its size, the gap in r²SCAN is typically 20 to 40% too narrow, by our tests, and can be under half the real one."]}, "run_times": {"this_property": ["Our DFT code, r²SCAN single point (24 atoms, 24 k-points): 16 s on 4 vCPUs (Intel Xeon).", "Our DFT code, HSE06 single point with band energies (24 atoms, 75 k-points, bands at 6 k-points): 9.3 min on 32 vCPUs (Intel Xeon).", "Our DFT code, r²SCAN single point with band energies (24 atoms, 64 k-points, bands at 4 k-points): 47 s on 4 vCPUs (Intel Xeon).", "Our DFT code, r²SCAN DFPT Γ-point phonons, permittivity and Born charges with their ground state (24 atoms, 64 k-points, further k-points of its own for the field's response): 4.0 min on 16 vCPUs (Intel Xeon).", "pydefect, finite-size charge corrections, 10 runs: 2 to 3 s each on 4 vCPUs (AMD EPYC), summing to 23 s.", "Its runs, timed or not, include those on the perfect crystal, and any on an element, but not those behind its hull of competing phases."]}}